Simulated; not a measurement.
{"formula": "NiPd2Cu", "space_group": "P4/mmm", "property": "Bader charges", "method": {"name": "r²SCAN, with Bader's analysis of the density", "program": "our DFT code", "known_error": "In our tests on over 100 crystals, our DFT code's and VASP's mean charges of an element differed by 0.01 e in the median, and by about 0.3 e at most, in perchlorates, where our DFT code's match a calculation with all the electrons."}, "notes": ["A Bader charge is not an oxidation state: in a salt it's usually smaller, and in an alloy it also counts how the atoms share the space.", "Our own script averages the atoms' charges, and gives any maximum of the density on a bond between two like atoms of a non-metal or metalloid to those atoms.", "Electrons between the atoms, as in an electride, count as an atom's unless the density has a maximum there.", "The remaining notes are on the crystal's structure and ground state.", "r²SCAN can give a metal moments that are too large, or that the real one lacks, and can choose the wrong order."], "caution": "The crystal's structure or ground state is in some doubt; see the notes after the results.", "structure": {"cell": {"a": 2.75, "c": 6.934}, "sites": [["Ni", "1a", 0, 0, 0], ["Pd", "2h", 0.5, 0.5, 0.246], ["Cu", "1b", 0, 0, 0.5]], "relaxed_in": "r²SCAN", "starting_structure": "a calculated one from the Alexandria database"}, "values": {"mean_charges_e": {"Ni": 0.32, "Pd": -0.27, "Cu": 0.23}, "mean_basin_volumes_Å3": {"Ni": 10.7, "Pd": 15.3, "Cu": 11.1}}, "ground_state": {"method": "r²SCAN", "program": "our DFT code", "energy_above_hull_meV_per_atom": 31, "magnetic_order": "ferromagnetic", "kind_of_order_is_decided_in_this_method": false}, "notes_on_the_results": {"notes": ["The remaining notes are on the crystal's structure and ground state.", "The crystal's relaxation moved far from the starting structure.", "The magnetic order is undecided, since the lowest states are too close to rank with confidence."]}, "run_times": {"this_property": ["Our DFT code, r²SCAN single point with Bader charges (4 atoms, 4,046 k-points, spin-polarised): 75 s on 4 vCPUs (AMD EPYC)."]}}